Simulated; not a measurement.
{"formula": "Ba4SrInGa5", "space_group": "P-6m2", "property": "electric field gradients and quadrupole couplings", "method": {"name": "r²SCAN", "program": "dft", "known_error": "In our tests on 74 crystals, 83 quadrupole couplings of various elements lay typically 10% from the measured ones, and within 25% four times in five, though small ones can be far off."}, "notes": ["The gradients are for atoms at rest. Vzz is the tensor's principal value of largest size. A coupling is the size of eQVzz/h, for the isotope's tabulated quadrupole moment Q (Stone, IAEA, INDC(NDS)-0833, 2021). A site's number counts its element's sites in the structure's order.", "Spin–orbit coupling is left out, which can move the gradients at and beside In. In our tests it moved some heavy elements' by next to nothing, and Bi's in Bi₂Se₃ by over half."], "caution": "Some of these results are doubtful; see the notes after them.", "values": {"sites": {"Ba1": {"Vzz_1e21_V_per_m2": 2.98, "asymmetry": 0.0, "isotope": "137Ba", "quadrupole_coupling_size_MHz": 17.0, "highest_NQR_line_MHz": 8.51}, "Ba2": {"Vzz_1e21_V_per_m2": -6.39, "asymmetry": 0.0, "isotope": "137Ba", "quadrupole_coupling_size_MHz": 36.5, "highest_NQR_line_MHz": 18.2}, "Sr": {"Vzz_1e21_V_per_m2": 1.97, "asymmetry": 0.0, "isotope": "87Sr", "quadrupole_coupling_size_MHz": 14.5, "highest_NQR_line_MHz": 2.42}, "In": {"Vzz_1e21_V_per_m2": 2.74, "asymmetry": 0.0, "isotope": "115In", "quadrupole_coupling_size_MHz": 51.1, "highest_NQR_line_MHz": 8.52}, "Ga1": {"Vzz_1e21_V_per_m2": 3.45, "asymmetry": 0.0, "Vzz_axis": "along c", "isotope": "69Ga", "quadrupole_coupling_size_MHz": 14.3, "highest_NQR_line_MHz": 7.14}, "Ga2": {"Vzz_1e21_V_per_m2": -1.36, "asymmetry": 0.02, "Vzz_axis": "along c", "isotope": "69Ga", "quadrupole_coupling_size_MHz": 5.6, "highest_NQR_line_MHz": 2.8}}}, "structure": {"cell": {"a": 6.094, "c": 10.704}, "sites": [["Ba", "2g", 0, 0, 0.332], ["Ba", "2h", "1/3", "2/3", 0.2], ["Sr", "1e", "2/3", "1/3", 0], ["In", "1a", 0, 0, 0], ["Ga", "2i", "2/3", "1/3", 0.3404], ["Ga", "3k", 0.4766, 0.5234, 0.5]], "relaxed_in": "r²SCAN", "starting_structure": "a calculated one from the Open Quantum Materials Database"}, "ground_state": {"method": "r²SCAN", "program": "dft", "energy_above_hull_meV_per_atom": 18, "magnetic_order": "none"}, "notes_on_the_results": {"notes": ["At Ga2, a coarser mesh of k-points changes the gradient by 9%.", "By Löwdin's projections, Ga1's p orbital along the axis of Vzz holds 0.71 electrons, and the two across it 0.72 each on average; Ga2's p orbital along the axis of Vzz holds 0.76 electrons, and the two across it 0.69 each on average. These counts move charge from anions to cations, so they compare only between sites with like neighbours, and to about 0.03 electron. In our tests an imbalance of under 0.2 electron followed the gradient poorly.", "At Ba1, Ba2, Sr and In, a coarser mesh of k-points may change the gradient by up to a quarter, or by 0.04 × 10²¹ V/m² where it is small."]}, "run_times": {"this_property": ["r²SCAN single point with electric field gradients (11 atoms, 726 k-points): 16 s on 16 vCPUs (AMD EPYC).", "r²SCAN single point with electric field gradients (11 atoms, 320 k-points): 29 s on 4 vCPUs (AMD EPYC).", "r²SCAN single point (11 atoms, 320 k-points): 38 s on 4 vCPUs (AMD EPYC).", "Together these used 8.7 vCPU-minutes."]}}